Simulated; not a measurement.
{"formula": "TaNb2Te2Se4", "space_group": "P3m1", "property": "plasma frequency and Fermi velocity", "method": {"name": "r²SCAN+rVV10", "program": "The DFT code and BoltzTraP2 26.3.1", "known_error": "In our tests on 28 metals, its plasma frequencies missed the measured ones by 13% in the median and were mostly too high, most of all in the magnets Fe and FeSn, at 1.7 and 2.6 times the measured."}, "notes": ["BoltzTraP2 interpolated the bands from 2459 irreducible k-points. The sums over the Fermi surface are at 300 K, without spin–orbit coupling. The plasma frequency is Drude's, unscreened. All electrons are taken to have one mean free path λ, which isn't calculated. Correlations that make electrons heavier are left out.", "These are the figures of the magnetic order that is given, and can change much with that order.", "The remaining notes are on the crystal's structure and ground state.", "r²SCAN+rVV10 can give a metal moments that are too large, or that the real one lacks, and can choose the wrong order."], "caution": "Some of these results are doubtful; see the notes after them.", "structure": {"cell": {"a": 3.537, "c": 20.641}, "sites": [["Ta", "1a", 0, 0, 0], ["Nb", "1a", 0, 0, 0.3591], ["Nb", "1b", "1/3", "2/3", 0.6707], ["Te", "1b", "1/3", "2/3", 0.091], ["Te", "1b", "1/3", "2/3", 0.9092], ["Se", "1a", 0, 0, 0.591], ["Se", "1a", 0, 0, 0.7507], ["Se", "1b", "1/3", "2/3", 0.2791], ["Se", "1b", "1/3", "2/3", 0.4388]], "relaxed_in": "r²SCAN+rVV10", "starting_structure": "a calculated one from the Alexandria database"}, "values": {"plasma_frequency_eV": 1.5, "rms_fermi_velocity_1e5_m_per_s": 2.29, "resistivity_times_mean_free_path_1e-16_ohm_m2": 55.4, "lowest_plasma_frequency_eV": 0.14, "highest_plasma_frequency_eV": 1.83, "resistivity_times_mean_free_path_along_best_axis_1e-16_ohm_m2": 37.1, "resistivity_times_mean_free_path_along_worst_axis_1e-16_ohm_m2": null}, "ground_state": {"method": "r²SCAN+rVV10", "program": "dft", "energy_above_hull_meV_per_atom": 61, "magnetic_order": "antiferromagnetic", "kind_of_order_is_decided_in_this_method": false}, "notes_on_the_results": {"notes": ["The plasma frequency is 1.83 eV in the ab plane and 0.14 along c, with a root mean square of 1.50. On their own k-mesh, these sums have 0.41 states per eV and atom at the Fermi level.", "The resistivity times λ is 37.1 × 10⁻¹⁶ Ω m² in the ab plane and 3700 along c, with a harmonic mean of 55.4. A product of over 999 isn't given as a value, since it is only rough, and the k-mesh's noise can make it far too low.", "A plasma frequency under 0.2 eV may be mostly the k-mesh's noise.", "The remaining notes are on the crystal's structure and ground state.", "The magnetic order is undecided, since the lowest states are too close to rank with confidence.", "Spin–orbit coupling takes the ground state's density of states at the Fermi level from 0.43 to 0.55 per eV per atom."]}, "run_times": {"this_property": ["r²SCAN+rVV10 single point with band energies, 29 runs (18 atoms, 225 k-points, spin-polarised): from 48 s (bands at 27 k-points) to 6.5 min (bands at 473 k-points) on 16 vCPUs (AMD EPYC), summing to 1.9 h.", "BoltzTraP2, band interpolation and Boltzmann transport, 6 runs (18 atoms, 20 bands): from 3 s (27 irreducible k-points) to 41 s (2,459 irreducible k-points) on 4 vCPUs (AMD EPYC), summing to 69 s.", "Together these used 31 vCPU-hours."]}}